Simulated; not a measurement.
{"material": "Ge₀.₈₇₅Sn₀.₁₂₅/InP on InP(110)", "family": "junctions between semiconductors of different families", "design": {"substrate": "InP", "face": "110", "first": "Ge0.875Sn0.125", "second": "InP"}, "method": "VASP, version 6.6.1. Each layer is strained to the substrate's lattice and relaxed in r²SCAN+rVV10, an alloy as one quasirandom cell of 32 atoms. Its band edges are HSE06's, plus the shift that spin–orbit coupling gives the valence edge at Γ in r²SCAN. An alloy's conduction edge is the centre of its lowest valley, by our own unfolding of the cell's states. A cubic alloy's valence edge comes from the centre of its cell's three top levels, which our own code splits again by the standard three-band formula, with the parent crystals' calculated splitting under that strain and the cell's own strength of spin–orbit coupling. A superlattice of the two, of 24 to 128 atoms and relaxed in r²SCAN, lines them up by the electrostatic potential at its inner atoms. Our own optimiser moves the atoms, and a step whose electrons don't converge is discarded and repeated with another algorithm.", "check_against_measurements": {"summary": "Against 14 measured junctions between families, the barrier for holes missed by 0.38 eV on average and by up to 0.75. Ten have germanium or its tin alloy as one side, six of them from one laboratory, and all ten steps came out too large in size. Only two join a III–V to a II–VI, and both came out about 0.2 eV too small. The other two, with silicon and copper chloride, came out 0.6 eV too small, and silicon-rich layers were left out of these rules after that was seen. Ten were measured on (001), where the offset depends on the interface's make-up, and all were calculated on (110). Barriers for electrons missed by 0.34 on average, their changes were no better than predicting none, and the gaps weren't scored.", "properties": {"barrier for holes": {"bar": "missed, with values 0.38 eV off on average against a bar of 0.34, though its error in a change is 0.17 where predicting no change has 0.49", "least_change_taken_as_resolved": "0.65 eV"}}, "failed": {"barrier for electrons": "an error in a change of 0.34 eV, against a bar of 0.17 and 0.33 for predicting no change"}}, "no_result": "In HSE06 the s-like conduction state of Ge₀.₈₇₅Sn₀.₁₂₅ lies below the top of its valence band, even without spin–orbit coupling, so it has no ordinary band edges.", "run_times": ["r²SCAN+rVV10 relaxation of a strained layer in VASP, 2 runs (4 to 32 atoms): 53 to 2,106 s each on 16 vCPUs (Intel Xeon).", "r²SCAN and HSE06 levels of a strained layer in VASP, 2 runs (4 to 32 atoms): 90 to 5,863 s each on 16 vCPUs (AMD EPYC, Intel Xeon).", "r²SCAN levels of a strained layer, without and with spin–orbit coupling, in VASP, 2 runs (4 to 32 atoms): 52 to 1,452 s each on 16 vCPUs (AMD EPYC, Intel Xeon).", "r²SCAN relaxation of the superlattice in VASP (128 atoms): 2,184 s on 60 vCPUs (AMD EPYC)."]}